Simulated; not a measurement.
{"formula": "CoNi7", "space_group": "P-6m2", "property": "phonon spectrum", "method": {"name": "harmonic phonons by finite displacements in r²SCAN", "program": "The DFT code for the forces and phonopy 4.13 for the interpolation, with our own scripts for the force constants and sums", "known_error": "In our tests on crystals that r²SCAN makes magnetic metals, the highest optical frequency at Γ, without any longitudinal shift, was typically 4% from the measured one and at worst 19% (12 crystals), but it gave a stable ferromagnet (hcp Co) a large imaginary mode in two programs."}, "notes": ["The force constants are from frozen waves at 4 distinct wavevectors, on a superlattice that is at least 8 Å across. One 10.5 Å across wasn't run, since it might have passed our limits on one calculation's memory, time or number of runs.", "The electrons are smeared by 0.15 eV, which weakens any anomaly that comes from the Fermi surface.", "On a superlattice under 10 Å across the displacements may be off by 5% or more, since it has few of the long waves on which they rest.", "The sums over the modes are given whether or not the crystal survives to each temperature, and leave out anharmonicity, thermal expansion, the electrons' part and the spins' part.", "The k-points can move a metal's low modes far: in our tests a denser mesh raised one by half in one metal, and made a large imaginary one real in another.", "An instability that the Fermi surface causes between the calculated wavevectors could be missed, as could a weak one to a uniform strain.", "The Debye temperature is that of a Debye spectrum with the same mean frequency, and can lie far from the usual one, which rests on the sound waves.", "The dispersion's lines are in the reciprocal axes of the conventional cell, and run from Γ up to the wave that doubles the primitive cell. A point with * is interpolated, which is least sure for the lowest branches, and can make a real mode imaginary. On a superlattice under 10 Å across, a low mode with * can be off by half or more, as one was in our test of HfVGe.", "The remaining notes are on the crystal's structure and ground state.", "r²SCAN puts the magnetic metals Cr, Fe and Co too low in energy beside many of their compounds, so one that has been made can seem unstable, most of all where that element is among its competing phases.", "r²SCAN can give a metal moments that are too large, or that the real one lacks, and can choose the wrong order."], "caution": "The crystal's structure or ground state is in some doubt; see the notes after the results.", "values": {"has_imaginary_modes": false, "highest_frequency_cm-1": 291, "optical_frequencies_at_gamma_cm-1": [128, 128, 135, 148, 148, 156, 162, 162, 195, 195, 202, 214, 230, 230, 260, 260, 263, 276, 286, 286, 291], "frequencies_at_zone_boundary_cm-1": {"A": [79, 79, 98, 98, 164, 174, 174, 179, 183, 184, 184, 188, 188, 190, 190, 193, 224, 230, 270, 273, 283, 283, 287, 287], "M": [94, 100, 103, 103, 160, 165, 166, 170, 181, 183, 187, 198, 204, 207, 210, 222, 226, 229, 245, 245, 258, 261, 264, 267], "L": [142, 145, 146, 149, 154, 161, 161, 165, 168, 169, 173, 175, 214, 217, 220, 221, 234, 244, 249, 255, 269, 270, 273, 276]}, "dispersion_cm-1": {"(ζ, 0, 0)": {"ζ = 0": [0, 0, 0, 128, 128, 135, 148, 148, 156, 162, 162, 195, 195, 202, 214, 230, 230, 260, 260, 263, 276, 286, 286, 291], "ζ = 1/8*": [25, 26, 59, 132, 137, 137, 148, 152, 153, 162, 163, 193, 196, 203, 214, 229, 232, 257, 257, 260, 273, 282, 283, 289], "ζ = 1/4*": [50, 51, 113, 131, 142, 143, 157, 158, 161, 164, 165, 189, 198, 207, 211, 228, 238, 248, 252, 254, 264, 273, 275, 284], "ζ = 3/8*": [76, 76, 118, 124, 155, 160, 160, 165, 170, 175, 183, 185, 204, 207, 209, 226, 232, 244, 247, 250, 250, 263, 267, 276], "ζ = 1/2": [94, 100, 103, 103, 160, 165, 166, 170, 181, 183, 187, 198, 204, 207, 210, 222, 226, 229, 245, 245, 258, 261, 264, 267]}, "(ζ, ζ, 0)": {"ζ = 0": [0, 0, 0, 128, 128, 135, 148, 148, 156, 162, 162, 195, 195, 202, 214, 230, 230, 260, 260, 263, 276, 286, 286, 291], "ζ = 1/6*": [58, 64, 120, 140, 142, 142, 149, 155, 165, 171, 175, 187, 199, 205, 212, 234, 237, 245, 250, 251, 261, 269, 271, 282], "ζ = 1/4*": [88, 97, 129, 131, 135, 139, 151, 175, 180, 182, 195, 197, 199, 204, 220, 232, 240, 242, 244, 246, 246, 252, 257, 271], "ζ = 1/3*": [114, 117, 122, 123, 126, 130, 161, 164, 178, 188, 191, 210, 219, 226, 228, 229, 230, 231, 233, 240, 247, 251, 256, 258], "ζ = 1/2": [94, 100, 103, 103, 160, 165, 166, 170, 181, 183, 187, 198, 204, 207, 210, 222, 226, 229, 245, 245, 258, 261, 264, 267]}, "(0, 0, ζ)": {"ζ = 0": [0, 0, 0, 128, 128, 135, 148, 148, 156, 162, 162, 195, 195, 202, 214, 230, 230, 260, 260, 263, 276, 286, 286, 291], "ζ = 1/8*": [24, 24, 68, 126, 126, 139, 152, 152, 160, 163, 163, 195, 195, 199, 212, 224, 224, 263, 263, 264, 275, 287, 287, 287], "ζ = 1/4*": [47, 47, 118, 118, 130, 147, 162, 162, 167, 167, 169, 193, 195, 195, 206, 212, 212, 266, 270, 270, 274, 277, 289, 289], "ζ = 3/8*": [67, 67, 107, 107, 158, 170, 170, 176, 176, 176, 184, 187, 192, 192, 198, 198, 198, 257, 269, 273, 278, 278, 289, 289], "ζ = 1/2": [79, 79, 98, 98, 164, 174, 174, 179, 183, 184, 184, 188, 188, 190, 190, 193, 224, 230, 270, 273, 283, 283, 287, 287]}}, "density_of_states": {"bin_width_cm-1": 20, "percent_of_modes": [0, 0, 1, 1, 2, 4, 7, 12, 16, 11, 11, 8, 11, 15, 2]}, "mean_frequency_cm-1": 196, "mean_frequency_by_element_cm-1": {"Co": 201, "Ni": 196}, "debye_temperature_of_the_mean_frequency_K": 377, "widest_gap_cm-1": 0, "zero_point_energy_meV_per_atom": 36.5, "vibrational_free_energy_meV_per_atom": {"50 K": 36, "100 K": 34, "200 K": 20, "298 K": -5, "600 K": -123, "1000 K": -338}, "vibrational_entropy_J_per_K_mol_atoms": {"50 K": 1.4, "100 K": 7.3, "200 K": 19.6, "298 K": 28.4, "600 K": 45.1, "1000 K": 57.7}, "isochoric_heat_capacity_J_per_K_mol_atoms": {"50 K": 4.1, "100 K": 13.5, "200 K": 21.0, "298 K": 23.0, "600 K": 24.5, "1000 K": 24.8}, "isochoric_specific_heat_at_298_K_J_per_g_K": 0.393, "mean_on_site_force_constant_N_per_m": {"Co": 149, "Ni": 143}, "rms_displacement_along_one_axis_at_298_K_Å": {"Co": 0.069, "Ni": 0.071}, "rms_displacement_along_one_axis_at_0_K_Å": {"Co": 0.04, "Ni": 0.041}, "rms_displacement_by_axis_at_298_K_Å": {"Co": {"c": 0.069, "perpendicular to c": 0.069}, "Ni": {"c": 0.069, "perpendicular to c": 0.072}}}, "structure": {"cell": {"a": 4.915, "c": 4.034}, "sites": [["Co", "1a", 0, 0, 0], ["Ni", "1d", "1/3", "2/3", 0.5], ["Ni", "3j", 0.4999, 0.5001, 0], ["Ni", "3k", 0.8335, 0.1665, 0.5]], "relaxed_in": "r²SCAN", "starting_structure": "a calculated one from the Alexandria database"}, "ground_state": {"method": "r²SCAN", "program": "dft", "energy_above_hull_meV_per_atom": 46, "magnetic_order": "ferromagnetic"}, "notes_on_the_results": {"notes": ["The zone's boundary is listed only where a wave doubles the cell. The softest mode there has 78% of its kinetic energy on Ni and 22% on Co, and moves the atoms mostly perpendicular to c.", "The spectrum has no gap wider than 6 cm⁻¹.", "The forces are those of its calculated ferromagnetic order at 0 K.", "The remaining notes are on the crystal's structure and ground state.", "Another structure of this formula, one from Alexandria in space group Fm-3m, lies 35 meV per atom below the crystal."]}, "run_times": {"this_property": ["r²SCAN single point (8 atoms, 1,200 k-points, spin-polarised): 99 s on 4 vCPUs (Intel Xeon).", "r²SCAN single point, 26 runs (spin-polarised): from 1.8 min (8 atoms, 1,200 k-points) to 8.7 min (16 atoms, 600 k-points) on 16 vCPUs, summing to 2.1 h.", "phonopy, phonon spectrum and thermal properties from given force constants (8 atoms): 2 s on 4 vCPUs (AMD EPYC).", "phonopy, phonon density of states from given force constants (8 atoms): 2 s on 4 vCPUs (AMD EPYC).", "phonopy, phonon dispersion from given force constants (8 atoms): 1 s on 4 vCPUs (AMD EPYC).", "Together these used 33 vCPU-hours."]}}